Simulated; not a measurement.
{"series": "A free film of HfO2 with faces that come from the fluorite cube's {111}, 6 layers of cations thick, at its crystal's own lattice, with 2 × (H2O taken up) on each face of the cell", "what_changes": "the phase and its face", "about": "These values are gathered from the members' own records, and the series may have further members that aren't given here. A pair of members is compared in the methods that have both. The methods disagree on it if two put it in opposite orders, each by more than any stated margin, and it's otherwise too close to tell if one is within that margin. Signs are counted likewise. A percentage is null where the mean size is within the margin. Agreement between methods doesn't show that they're right.", "quantities": [{"quantity": "the mean surface energy of its two faces, against free H2O at 0 K, in J/m²", "methods_and_checks": ["Single points, in VASP unless another code is named, on r²SCAN+rVV10 structures that the learned potential PET-MAD searched, at 0 K with static nuclei. One-shot HSE06 is HSE06's energy and levels on r²SCAN+rVV10's orbitals, without self-consistency. r²SCAN+rVV10's adsorption energies of water, with no vibrations, against 10 heats measured on oxides' powders: 39% off on average (our mark is 25%), and 10 are too large in size; the changes between them are 59% off (mark 50%), and 26 of 33 go the right way. This missed our marks. r²SCAN+rVV10's adsorption energies of water and ammonia, with no vibrations, against 6 from thermal desorption off single faces of TiO2 and MgO: 24% off on average (our mark is 25%), and 5 are too large in size; the changes between them are 40% off (mark 50%), and 6 of 6 go the right way. This met our marks. r²SCAN+rVV10's surface energies with water, against 7 measured on powders: 62% off on average (our mark is 25%), and 0 are too large in size; the changes between them are 92% off (mark 50%), and 13 of 17 go the right way. This missed our marks. A search with twice the effort, from another seed, found a lower form, by over 0.02 J/m², in 3 of 34 films with an ending or moved ions that keep their phase. The largest gain was 0.09 J/m², or 8% of their mean surface energy. The records give the forms so found, but a film with no such start may have missed as much."], "members": [{"member": "monoclinic (P2₁/c), (-111)", "r²SCAN+rVV10": 0.352, "r²SCAN": 0.221, "PBEsol": 0.17, "LDA": 0.112, "one-shot HSE06": 0.227}, {"member": "tetragonal (P4₂/nmc), (101)", "note": "A film that we count as having left this phase is 0.08 J/m² lower in r²SCAN+rVV10.", "r²SCAN+rVV10": 0.406, "r²SCAN": 0.245, "PBEsol": 0.188, "LDA": 0.137, "one-shot HSE06": 0.22}], "agreement": {"margin": 0.02, "all methods": {"on_each_member's_sign": {"agree": 2, "disagree": 0}, "on_each_pair's_order": {"agree": 0, "disagree": 0, "too_close_to_tell": 1}}, "r²SCAN against r²SCAN+rVV10": {"on_each_member's_sign": {"agree": 2, "disagree": 0}, "on_each_pair's_order": {"agree": 1, "disagree": 0}, "mean_difference": -0.146, "mean_absolute_difference_as_percent_of_the_mean_size": 38.5, "mean_absolute_difference_in_changes_between_members_as_percent_of_their_mean_size": 55.6}, "PBEsol against r²SCAN+rVV10": {"on_each_member's_sign": {"agree": 2, "disagree": 0}, "on_each_pair's_order": {"agree": 0, "disagree": 0, "too_close_to_tell": 1}, "mean_difference": -0.2, "mean_absolute_difference_as_percent_of_the_mean_size": 52.8, "mean_absolute_difference_in_changes_between_members_as_percent_of_their_mean_size": 66.7}, "LDA against r²SCAN+rVV10": {"on_each_member's_sign": {"agree": 2, "disagree": 0}, "on_each_pair's_order": {"agree": 1, "disagree": 0}, "mean_difference": -0.255, "mean_absolute_difference_as_percent_of_the_mean_size": 67.2, "mean_absolute_difference_in_changes_between_members_as_percent_of_their_mean_size": 53.7}, "one-shot HSE06 against r²SCAN+rVV10": {"on_each_member's_sign": {"agree": 2, "disagree": 0}, "on_each_pair's_order": {"agree": 0, "disagree": 0, "too_close_to_tell": 1}, "mean_difference": -0.155, "mean_absolute_difference_as_percent_of_the_mean_size": 41.0, "mean_absolute_difference_in_changes_between_members_as_percent_of_their_mean_size": 113.0}}}, {"quantity": "the film's energy over the compound's usual crystal, against free H2O at 0 K, in meV per cation", "methods_and_checks": ["Single points, in VASP unless another code is named, on r²SCAN+rVV10 structures that the learned potential PET-MAD searched, at 0 K with static nuclei. One-shot HSE06 is HSE06's energy and levels on r²SCAN+rVV10's orbitals, without self-consistency. r²SCAN+rVV10's adsorption energies of water, with no vibrations, against 10 heats measured on oxides' powders: 39% off on average (our mark is 25%), and 10 are too large in size; the changes between them are 59% off (mark 50%), and 26 of 33 go the right way. This missed our marks. r²SCAN+rVV10's adsorption energies of water and ammonia, with no vibrations, against 6 from thermal desorption off single faces of TiO2 and MgO: 24% off on average (our mark is 25%), and 5 are too large in size; the changes between them are 40% off (mark 50%), and 6 of 6 go the right way. This met our marks. r²SCAN+rVV10's surface energies with water, against 7 measured on powders: 62% off on average (our mark is 25%), and 0 are too large in size; the changes between them are 92% off (mark 50%), and 13 of 17 go the right way. This missed our marks. A search with twice the effort, from another seed, found a lower form, by over 0.02 J/m², in 3 of 34 films with an ending or moved ions that keep their phase. The largest gain was 0.09 J/m², or 8% of their mean surface energy. The records give the forms so found, but a film with no such start may have missed as much."], "members": [{"member": "monoclinic (P2₁/c), (-111)", "r²SCAN+rVV10": 79.8, "r²SCAN": 50.2, "PBEsol": 38.5, "LDA": 25.3, "one-shot HSE06": 51.3}, {"member": "tetragonal (P4₂/nmc), (101)", "note": "A film that we count as having left this phase is 0.08 J/m² lower in r²SCAN+rVV10.", "r²SCAN+rVV10": 222.1, "r²SCAN": 204.5, "PBEsol": 178.5, "LDA": 146.5, "one-shot HSE06": 206.6}], "agreement": {"margin": 3.0, "all methods": {"on_each_member's_sign": {"agree": 2, "disagree": 0}, "on_each_pair's_order": {"agree": 1, "disagree": 0}}, "r²SCAN against r²SCAN+rVV10": {"on_each_member's_sign": {"agree": 2, "disagree": 0}, "on_each_pair's_order": {"agree": 1, "disagree": 0}, "mean_difference": -23.6, "mean_absolute_difference_as_percent_of_the_mean_size": 15.6, "mean_absolute_difference_in_changes_between_members_as_percent_of_their_mean_size": 8.4}, "PBEsol against r²SCAN+rVV10": {"on_each_member's_sign": {"agree": 2, "disagree": 0}, "on_each_pair's_order": {"agree": 1, "disagree": 0}, "mean_difference": -42.4, "mean_absolute_difference_as_percent_of_the_mean_size": 28.1, "mean_absolute_difference_in_changes_between_members_as_percent_of_their_mean_size": 1.6}, "LDA against r²SCAN+rVV10": {"on_each_member's_sign": {"agree": 2, "disagree": 0}, "on_each_pair's_order": {"agree": 1, "disagree": 0}, "mean_difference": -65.0, "mean_absolute_difference_as_percent_of_the_mean_size": 43.1, "mean_absolute_difference_in_changes_between_members_as_percent_of_their_mean_size": 14.8}, "one-shot HSE06 against r²SCAN+rVV10": {"on_each_member's_sign": {"agree": 2, "disagree": 0}, "on_each_pair's_order": {"agree": 1, "disagree": 0}, "mean_difference": -22.0, "mean_absolute_difference_as_percent_of_the_mean_size": 14.6, "mean_absolute_difference_in_changes_between_members_as_percent_of_their_mean_size": 9.1}}}, {"quantity": "the film's gap, in eV", "methods_and_checks": ["Single points, in VASP unless another code is named, on r²SCAN+rVV10 structures that the learned potential PET-MAD searched, at 0 K with static nuclei. One-shot HSE06 is HSE06's energy and levels on r²SCAN+rVV10's orbitals, without self-consistency. The crystals' ionisation energies in HSE06, one-shot or self-consistent, against 9 from photoemission on oxides and GaN: 7% off on average (our mark is 10%), and 3 are too large in size; the changes between them are 71% off (mark 50%), and 24 of 27 go the right way. This missed our marks. A search with twice the effort, from another seed, found a lower form, by over 0.02 J/m², in 3 of 34 films with an ending or moved ions that keep their phase. The largest gain was 0.09 J/m², or 8% of their mean surface energy. The records give the forms so found, but a film with no such start may have missed as much. With hydrogen on the faces, the levels depend on which of several nearly tied arrangements is lowest. In 33 of our first 94 watered films with several forms, those within 0.1 eV of each other differed by over 0.5 eV in the vacuum's step, and by up to 1.9 eV, or 30% of an ionisation energy. One-shot gaps are wider than self-consistent ones by 10% in TiO2, 32% in CeO2, and within 5% of them in our other compounds that had both."], "members": [{"member": "monoclinic (P2₁/c), (-111)", "r²SCAN+rVV10": 4.61, "one-shot HSE06": 5.81}, {"member": "tetragonal (P4₂/nmc), (101)", "note": "A film that we count as having left this phase is 0.08 J/m² lower in r²SCAN+rVV10.", "r²SCAN+rVV10": 4.72, "one-shot HSE06": 5.99}], "agreement": {"margin": 0.05, "one-shot HSE06 against r²SCAN+rVV10": {"on_each_member's_sign": {"agree": 2, "disagree": 0}, "on_each_pair's_order": {"agree": 1, "disagree": 0}, "mean_difference": 1.23, "mean_absolute_difference_as_percent_of_the_mean_size": 26.5, "mean_absolute_difference_in_changes_between_members_as_percent_of_their_mean_size": 63.6}}}, {"quantity": "the crystal's ionisation energy through the film's faces, as their mean, in eV", "methods_and_checks": ["Single points, in VASP unless another code is named, on r²SCAN+rVV10 structures that the learned potential PET-MAD searched, at 0 K with static nuclei. One-shot HSE06 is HSE06's energy and levels on r²SCAN+rVV10's orbitals, without self-consistency. The crystals' ionisation energies in HSE06, one-shot or self-consistent, against 9 from photoemission on oxides and GaN: 7% off on average (our mark is 10%), and 3 are too large in size; the changes between them are 71% off (mark 50%), and 24 of 27 go the right way. This missed our marks. A search with twice the effort, from another seed, found a lower form, by over 0.02 J/m², in 3 of 34 films with an ending or moved ions that keep their phase. The largest gain was 0.09 J/m², or 8% of their mean surface energy. The records give the forms so found, but a film with no such start may have missed as much. With hydrogen on the faces, the levels depend on which of several nearly tied arrangements is lowest. In 33 of our first 94 watered films with several forms, those within 0.1 eV of each other differed by over 0.5 eV in the vacuum's step, and by up to 1.9 eV, or 30% of an ionisation energy. One-shot gaps are wider than self-consistent ones by 10% in TiO2, 32% in CeO2, and within 5% of them in our other compounds that had both."], "members": [{"member": "monoclinic (P2₁/c), (-111)", "r²SCAN+rVV10": 6.51, "one-shot HSE06": 7.24}, {"member": "tetragonal (P4₂/nmc), (101)", "note": "A film that we count as having left this phase is 0.08 J/m² lower in r²SCAN+rVV10.", "r²SCAN+rVV10": 7.47, "one-shot HSE06": 8.17}], "agreement": {"margin": 0.05, "one-shot HSE06 against r²SCAN+rVV10": {"on_each_member's_sign": {"agree": 2, "disagree": 0}, "on_each_pair's_order": {"agree": 1, "disagree": 0}, "mean_difference": 0.715, "mean_absolute_difference_as_percent_of_the_mean_size": 10.2, "mean_absolute_difference_in_changes_between_members_as_percent_of_their_mean_size": 3.1}}}, {"quantity": "the energy of the change from the bare film, against free H2O at 0 K, in eV for each (H2O taken up)", "methods_and_checks": ["Single points, in VASP unless another code is named, on r²SCAN+rVV10 structures that the learned potential PET-MAD searched, at 0 K with static nuclei. One-shot HSE06 is HSE06's energy and levels on r²SCAN+rVV10's orbitals, without self-consistency. r²SCAN+rVV10's adsorption energies of water, with no vibrations, against 10 heats measured on oxides' powders: 39% off on average (our mark is 25%), and 10 are too large in size; the changes between them are 59% off (mark 50%), and 26 of 33 go the right way. This missed our marks. r²SCAN+rVV10's adsorption energies of water and ammonia, with no vibrations, against 6 from thermal desorption off single faces of TiO2 and MgO: 24% off on average (our mark is 25%), and 5 are too large in size; the changes between them are 40% off (mark 50%), and 6 of 6 go the right way. This met our marks. r²SCAN+rVV10's surface energies with water, against 7 measured on powders: 62% off on average (our mark is 25%), and 0 are too large in size; the changes between them are 92% off (mark 50%), and 13 of 17 go the right way. This missed our marks. A search with twice the effort, from another seed, found a lower form, by over 0.02 J/m², in 3 of 34 films with an ending or moved ions that keep their phase. The largest gain was 0.09 J/m², or 8% of their mean surface energy. The records give the forms so found, but a film with no such start may have missed as much."], "members": [{"member": "monoclinic (P2₁/c), (-111)", "r²SCAN+rVV10": -1.566, "r²SCAN": -1.415, "PBEsol": -1.37, "LDA": -1.744, "one-shot HSE06": -1.228}, {"member": "tetragonal (P4₂/nmc), (101)", "note": "A film that we count as having left this phase is 0.08 J/m² lower in r²SCAN+rVV10.", "r²SCAN+rVV10": -1.608, "r²SCAN": -1.497, "PBEsol": -1.471, "LDA": -1.865, "one-shot HSE06": -1.369}], "agreement": {"margin": 0.03, "all methods": {"on_each_member's_sign": {"agree": 2, "disagree": 0}, "on_each_pair's_order": {"agree": 1, "disagree": 0}}, "r²SCAN against r²SCAN+rVV10": {"on_each_member's_sign": {"agree": 2, "disagree": 0}, "on_each_pair's_order": {"agree": 1, "disagree": 0}, "mean_difference": 0.131, "mean_absolute_difference_as_percent_of_the_mean_size": 8.3, "mean_absolute_difference_in_changes_between_members_as_percent_of_their_mean_size": 95.2}, "PBEsol against r²SCAN+rVV10": {"on_each_member's_sign": {"agree": 2, "disagree": 0}, "on_each_pair's_order": {"agree": 1, "disagree": 0}, "mean_difference": 0.166, "mean_absolute_difference_as_percent_of_the_mean_size": 10.5, "mean_absolute_difference_in_changes_between_members_as_percent_of_their_mean_size": 140.5}, "LDA against r²SCAN+rVV10": {"on_each_member's_sign": {"agree": 2, "disagree": 0}, "on_each_pair's_order": {"agree": 1, "disagree": 0}, "mean_difference": -0.217, "mean_absolute_difference_as_percent_of_the_mean_size": 13.7, "mean_absolute_difference_in_changes_between_members_as_percent_of_their_mean_size": 188.1}, "one-shot HSE06 against r²SCAN+rVV10": {"on_each_member's_sign": {"agree": 2, "disagree": 0}, "on_each_pair's_order": {"agree": 1, "disagree": 0}, "mean_difference": 0.289, "mean_absolute_difference_as_percent_of_the_mean_size": 18.2, "mean_absolute_difference_in_changes_between_members_as_percent_of_their_mean_size": 235.7}}}, {"quantity": "the mean surface stress, in N/m", "methods_and_checks": ["Single points, in VASP unless another code is named, on r²SCAN+rVV10 structures that the learned potential PET-MAD searched, at 0 K with static nuclei. One-shot HSE06 is HSE06's energy and levels on r²SCAN+rVV10's orbitals, without self-consistency. It hasn't been checked against measurements. A search with twice the effort, from another seed, found a lower form, by over 0.02 J/m², in 3 of 34 films with an ending or moved ions that keep their phase. The largest gain was 0.09 J/m², or 8% of their mean surface energy. The records give the forms so found, but a film with no such start may have missed as much."], "members": [{"member": "monoclinic (P2₁/c), (-111)", "r²SCAN+rVV10": 1.95}, {"member": "tetragonal (P4₂/nmc), (101)", "note": "A film that we count as having left this phase is 0.08 J/m² lower in r²SCAN+rVV10.", "r²SCAN+rVV10": -0.63}]}]}